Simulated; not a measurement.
{"formula": "NiTa3S6", "space_group": "P6_322", "property": "core-level shift in X-ray photoemission", "of": {"line": "Ni 2p", "reference": "NiAl, in space group 221"}, "method": {"name": "r²SCAN without spin–orbit coupling, with a core electron lifted to the Fermi level on one atom in a supercell of 60 atoms, and the valence electrons relaxed (ΔSCF). Our own script subtracts the reference crystal's result", "program": "VASP 6.6.1", "known_error": "Our only tests on magnets were ten lines of Fe, Co, Ni, NiO, Co₃Sn₂S₂, CuBi₂O₄ and VN (to which r²SCAN gives moments), of which divalent Cu's lay 1.5 eV below the measured one, and the others from 0.7 below to 0.4 above, while in ionic oxides without moments most lines were about 1 eV too high."}, "notes": ["A positive shift is a higher binding energy than the reference's. The initial-state part is from the level's depth in the ground state, and the screening part is positive where the hole is screened less well than in the reference. Satellites, vibrations and surfaces are left out.", "The level's depth is from the crystal's own cell, and the screening part from two runs of the supercell with the same settings, with the hole and without. There the hole's atom is a species of its own, and the others may have softer PAW files.", "The reference was calculated at its measured structure.", "The remaining notes are on the crystal's structure and ground state.", "Without a U, r²SCAN can turn an insulating sulfide or selenide with moments into a metal, as r²SCAN did GaV₄S₈ in our tests, though most such metals had no gap in HSE06 either.", "r²SCAN can give a metal moments that are too large, or that the real one lacks, and can choose the wrong order."], "caution": "Some of these results are doubtful; see the notes after them.", "structure": {"cell": {"a": 5.768, "c": 12.02}, "sites": [["Ni", "2c", "1/3", "2/3", 0.25], ["Ta", "2a", 0, 0, 0], ["Ta", "4f", "1/3", "2/3", 0.5028], ["S", "12i", -0.0005, 0.3324, 0.8703]], "relaxed_in": "r²SCAN", "starting_structure": "a calculated one from the Materials Cloud three-dimensional crystals database, as copied in the data set Massive Atomic Diversity"}, "values": {"binding_energy_from_the_fermi_level_eV": 852.14, "binding_energy_shift_eV": -0.66, "initial_state_part_eV": 0.46, "screening_part_eV": -1.12, "counted_from": "the Fermi level", "reference_counted_from": "the Fermi level"}, "ground_state": {"method": "r²SCAN", "program": "our DFT code", "energy_above_hull_meV_per_atom": 0, "magnetic_order": "antiferromagnetic"}, "notes_on_the_results": {"notes": ["The spins were started in the crystal's antiferromagnetic order. The reference, NiAl, is calculated with no moments allowed, so any shift includes what the moments themselves do. The calculated moment on Ni, if it is real, would split the line into a multiplet. That is left out, since the level is averaged over both spins, so a spectrum's tallest peak may lie elsewhere. The hole changes its atom's valence moment from 1.2 to 0.0 μB. A real line then has satellites, and this is the energy of its best screened part."]}, "run_times": {"this_property": ["VASP, r²SCAN ground state with its core levels, 2 runs: 33 s (2 atoms, 8,788 k-points) and 18 min (20 atoms, 324 k-points, spin-polarised) on 16 vCPUs.", "VASP, r²SCAN ΔSCF core-level binding energy from a ground state and a core-hole run, 2 runs: 3.7 min (32 atoms, 4×4×4 k-mesh) and 2.5 h (60 atoms, 48 k-points, spin-polarised) on 16 vCPUs (AMD EPYC).", "Together these used 46 vCPU-hours.", "Its runs, timed or not, include those on its reference."]}}